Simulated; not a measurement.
{"formula": "LiAcPuO5", "space_group": "C2/c", "property": "relaxed structure and formation energy", "method": {"name": "r²SCAN", "program": "dft", "known_error": "On compounds of Pa to Cm in our tests, with or without rVV10, it missed over 50 measured formation enthalpies by 0.07 to 0.08 eV per atom and 147 volumes by 2.2% on average."}, "notes": ["A learned potential took the relaxation's first steps, and DFT finished it. No distortion of lower symmetry was looked for, except any that an order of spins or orbitals brings, so the crystal may be unstable against one.", "The values with spin–orbit coupling rest on a further run, with no atom moved and the spins started along c. All the others leave it out. With Pa to Cm we haven't tested the coupling's effect on the formation energy against measurement, and it can differ much between functionals and between programs.", "The hull is built from a list of measured and predicted phases of these elements, in the same method. Most of those were relaxed by a learned potential and then loosely by DFT, which in a few left the potential's cell as it was.", "In our tests the cohesive energies of Th to Cm missed by up to 1 eV per atom.", "The density takes Pu's mass number as 244.", "A label such as O1 counts that element's sites, in the structure's order.", "The formation energy is relative to bcc Li, fcc Ac, distorted δ-Pu (not its usual form, antiferromagnetic in r²SCAN, unlike the real metal) and O₂ molecules.", "Our list of phases has no other structure of this formula, so none was compared.", "A partly filled 5f shell has several states in r²SCAN, and a calculation can end in one that is up to 0.1 eV per atom above the lowest, with another gap and another ranking of the magnetic orders.", "The moments on plutonium are the spins alone, without the orbital moment, which opposes the spin and is usually as large or larger. The real moments on plutonium, and their order, may be quite different, or they may vanish.", "Actinium and plutonium have no stable isotopes, so this crystal is radioactive.", "Its gap is called direct or indirect in the zone of the magnetic cell, which is twice as large as the crystal's primitive cell and folds its bands. r²SCAN puts the filled 5f levels of plutonium too high and the empty ones too low, so the real gap may be much wider than r²SCAN's, as it was by 1.5 to 2 eV in our tests of three dioxides.", "With spin–orbit coupling a gap in r²SCAN is usually too narrow, so it needn't be nearer the real one than the gap without.", "r²SCAN can choose the wrong magnetic order, or give one to a crystal that really has none."], "caution": "Some of these results are doubtful; see the notes after them.", "structure": {"cell": {"a": 7.065, "b": 9.708, "c": 8.093, "beta": 116.72}, "sites": [["Li", "4e", 0, 0.0589, 0.25], ["Ac", "4e", 0, 0.4262, 0.25], ["Pu", "4c", 0.25, 0.25, 0], ["O", "4e", 0, 0.6782, 0.25], ["O", "8f", 0.048, 0.2054, 0.0944], ["O", "8f", 0.2383, 0.4524, 0.086]], "relaxed_in": "r²SCAN", "before_relaxation": {"source": "a calculated one from the Alexandria database", "space_group": "C2/c", "cell": {"a": 7.246, "b": 9.743, "c": 8.037, "beta": 116.37}, "sites": [["Li", "4e", 0, 0.0583, 0.25], ["Ac", "4e", 0, 0.4285, 0.25], ["Pu", "4c", 0.25, 0.25, 0], ["O", "4e", 0, 0.6838, 0.25], ["O", "8f", 0.0572, 0.2063, 0.103], ["O", "8f", 0.2349, 0.455, 0.0808]]}}, "values": {"formation_energy_eV_per_atom": -2.961, "energy_above_hull_meV_per_atom": 34, "cohesive_energy_eV_per_atom": 5.78, "band_gap_eV": 0.99, "gap_is_direct": true, "least_direct_gap_eV": 0.99, "density_g_per_cm3": 7.48, "volume_Å3_per_atom": 15.49, "magnetic_order": "antiferromagnetic", "kind_of_order_is_decided_in_this_method": false, "net_moment_μB_per_formula_unit": 0.0, "formation_energy_with_spin_orbit_eV_per_atom": -3.019, "band_gap_with_spin_orbit_eV": 0.67, "dimensions_of_bonding": 3, "is_polar": false, "nearest_neighbours_Å": {"Pu–O": 1.95, "Li–O": 2.01, "Ac–O": 2.45}, "neighbours": {"Li": "4 O (2 at 2.01 and 2 at 2.03 Å) [LiO₄ tetrahedron, angles 91 to 118°]", "Ac": "7 O (1 at 2.45, 4 at 2.58 and 2 at 2.74 Å)", "Pu": "6 O (2 at 1.95, 2 at 2.10 and 2 at 2.12 Å) [PuO₆ octahedron, angles 82 to 98°]", "O1": "2 Pu at 2.12 Å (142° apart) and 1 Ac at 2.45 Å", "O2": "1 Pu at 1.95 Å, 1 Li at 2.03 Å and 1 Ac at 2.58 Å", "O3": "1 Li at 2.01 Å, 1 Pu at 2.10 Å and 2 Ac at 2.58 and 2.74 Å"}, "shortest_distances_of_other_pairs_Å": {"Li–Ac": 3.57, "Li–Pu": 3.6, "Ac–Pu": 3.65}, "lowest_mixture_of_other_formulas": [{"formula": "AcPuO4", "space_group": "C2/c", "share_of_atoms": 0.525, "formation_energy_eV_per_atom": -3.421, "structure_is_from": "our own calculations"}, {"formula": "Li5PuO6", "space_group": "C2/m", "share_of_atoms": 0.3, "formation_energy_eV_per_atom": -2.358, "structure_is_from": "Alexandria"}, {"formula": "Ac3PuO7", "space_group": "Cmcm", "share_of_atoms": 0.138, "formation_energy_eV_per_atom": -3.562, "structure_is_from": "Alexandria"}, {"formula": "O2", "space_group": "C2/m", "share_of_atoms": 0.037, "formation_energy_eV_per_atom": -0.028, "structure_is_from": "the Materials Project"}], "energy_above_that_mixture_meV_per_atom": 34}, "notes_on_the_results": {"notes": ["Through its 4 O, Li shares an edge with 1 Ac, and corners with 4 Ac and 4 Pu. Through its 7 O, Ac shares edges with 1 Li, 2 Ac and 4 Pu, and corners with 4 Li. Through its 6 O, Pu shares edges with 4 Ac, and corners with 4 Li and 2 Pu (Pu–O–Pu 142°).", "The magnetic order is undecided, since the lowest states are too close to rank with confidence.", "The gap depends on the order: in r²SCAN and on the same k-points, another state, with a net moment of 2.0 μB per formula unit, has a gap that is 0.08 eV narrower.", "Its band edges weren't searched for again with spin–orbit coupling, so its gap with that may be too wide."]}, "run_times": {"relaxation_and_ground_state": ["The learned potential PET-OMat, first guess at the structure, which DFT may not use (16 atoms): 9 s on 4 vCPUs (Intel Xeon).", "r²SCAN single point, 2 runs (16 atoms): 17 s (84 k-points, light settings) and 64 s (45 k-points, spin-polarised) on 4 vCPUs (Intel Xeon).", "r²SCAN single point, 27 runs (spin-polarised): from 20 s (16 atoms, 96 k-points, light settings) to 4.0 min (32 atoms, 48 k-points, light settings) on 16 vCPUs (Intel Xeon), summing to 38 min.", "r²SCAN single point (64 atoms, 24 k-points, spin-polarised, light settings): 3.5 min on 32 vCPUs (Intel Xeon).", "r²SCAN relaxation (16 atoms, 84 k-points, spin-polarised, 12 steps): 3.2 min on 16 vCPUs (Intel Xeon).", "r²SCAN single point with band energies, 3 runs (32 atoms, spin-polarised): from 69 s (24 k-points, bands at 13 k-points) to 8.4 min (90 k-points, bands at 154 k-points) on 16 vCPUs (Intel Xeon), summing to 11 min.", "r²SCAN+SOC single point with band energies (32 atoms, 24 k-points, bands at 13 k-points): 11 min on 16 vCPUs (Intel Xeon).", "Together these used 19 vCPU-hours."]}}